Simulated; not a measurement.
{"formula": "Ba3Pb2Cl10", "space_group": "R-3m", "property": "spin–orbit splittings at the band edges", "method": {"name": "r²SCAN with spin–orbit coupling", "program": "dft", "known_error": "In our tests on 11 semiconductors with no atom heavier than tellurium, r²SCAN's split-off energies were typically 5% under the measured ones (in Carrier and Wei, arXiv:cond-mat/0403409), while its gaps are usually too narrow, and its spin splittings have had only one test against measurement (Sakano et al., arXiv:1205.3005)."}, "notes": ["The bands, and so the gap, were made self-consistent with spin–orbit coupling, with no atom moved.", "The crystal has an inversion, which with time reversal keeps every level twofold, so no band's spins are split.", "The ground state's gap with the coupling is from another run, whose band edges were sought in another way.", "Coordinates of k are in the reciprocal axes of the conventional cell.", "The remaining notes are on the crystal's structure and ground state.", "Without spin–orbit coupling, the gap in r²SCAN+rVV10 of a halide of Tl or Pb is typically about 10% too narrow.", "With spin–orbit coupling a gap in r²SCAN+rVV10 is usually too narrow, so it needn't be nearer the real one than the gap without."], "structure": {"cell": {"a": 5.076, "c": 61.628}, "sites": [["Ba", "3a", 0, 0, 0], ["Ba", "6c", 0, 0, 0.4028], ["Pb", "6c", 0, 0, 0.1978], ["Cl", "6c", 0, 0, 0.0516], ["Cl", "6c", 0, 0, 0.1502], ["Cl", "6c", 0, 0, 0.2462], ["Cl", "6c", 0, 0, 0.3512], ["Cl", "6c", 0, 0, 0.4542]], "relaxed_in": "r²SCAN+rVV10", "starting_structure": "a calculated one, made by putting other elements into a structure from the Materials Project or the Crystallography Open Database and relaxing it with the learned potential PET-OMat"}, "values": {"r²SCAN_gap_without_the_coupling_eV": 4.37, "r²SCAN_gap_with_the_coupling_eV": 3.39, "valence_top_at": "near k = (0.5, 0, 0)", "conduction_bottom_at": "zone-boundary point k = (0, 0, 1.5)", "valence_spin_splitting_meV": 0, "valence_spin_splitting_coefficient_α_eV_Å": 0, "conduction_spin_splitting_meV": 0, "conduction_spin_splitting_coefficient_α_eV_Å": 0}, "ground_state": {"method": "r²SCAN+rVV10", "program": "dft", "energy_above_hull_meV_per_atom": 27, "magnetic_order": "none"}, "notes_on_the_results": {"notes": ["Without the coupling, neither edge is a threefold level that lies clear of the other bands, so no split-off energy is given."]}, "run_times": {"this_property": ["r²SCAN single point, 2 runs (15 atoms): 5 s (25 k-points) and 13 s (121 k-points) on 4 vCPUs.", "r²SCAN single point with band energies, 2 runs (15 atoms, 25 k-points): 10 s (bands at 22 k-points) and 18 s (bands at 27 k-points) on 4 vCPUs.", "r²SCAN+SOC single point with band energies (15 atoms, 25 k-points, with a search for the band edges over many further k-points): 12 s on 16 vCPUs (AMD EPYC).", "Together these used 6.3 vCPU-minutes."]}}